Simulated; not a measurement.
{"formula": "MnFe2Co3", "space_group": "P4/mmm", "property": "electric field gradients and quadrupole couplings", "method": {"name": "r²SCAN", "program": "dft", "known_error": "In our tests on 74 crystals, none a known magnet or with a U, 83 quadrupole couplings lay typically 10% from the measured ones, but small ones can be far off, and in four salts with nearly degenerate d orbitals Fe's Mössbauer splittings were mostly 1.6 to 3 times too large."}, "notes": ["The gradients are for atoms at rest. Vzz is the tensor's principal value of largest size. A coupling is the size of eQVzz/h, for the isotope's tabulated quadrupole moment Q (Stone, IAEA, INDC(NDS)-0833, 2021). A site's number counts its element's sites in the structure's order.", "The gradients are those of the magnetic state, whose order, uneven filling of the orbitals or slight distortion can give a site a gradient or an asymmetry that the structure's symmetry forbids. Where it makes a site's atoms differ, the largest is given. An NQR line leaves out the hyperfine field of that order, which would split it.", "The remaining notes are on the crystal's structure and ground state.", "r²SCAN puts the magnetic metals Cr, Fe and Co too low in energy beside many of their compounds, so one that has been made can seem unstable, most of all where that element is among its competing phases.", "r²SCAN can give a metal moments that are too large, or that the real one lacks, and can choose the wrong order."], "caution": "Some of these results are doubtful; see the notes after them.", "structure": {"cell": {"a": 2.841, "c": 8.556}, "sites": [["Mn", "1a", 0, 0, 0], ["Fe", "2g", 0, 0, 0.3335], ["Co", "1d", 0.5, 0.5, 0.5], ["Co", "2h", 0.5, 0.5, 0.1752]], "relaxed_in": "r²SCAN", "starting_structure": "a calculated one from the Alexandria database"}, "values": {"sites": {"Mn": {"Vzz_1e21_V_per_m2": 0.22, "asymmetry": 0.0, "isotope": "55Mn", "quadrupole_coupling_size_MHz": 1.74, "highest_NQR_line_MHz": 0.523}, "Fe": {"Vzz_1e21_V_per_m2": -0.12, "asymmetry": 0.0}, "Co1": {"Vzz_1e21_V_per_m2": -0.75, "asymmetry": 0.0, "Vzz_axis": "along c", "isotope": "59Co", "quadrupole_coupling_size_MHz": 7.61, "highest_NQR_line_MHz": 1.63}, "Co2": {"Vzz_1e21_V_per_m2": 0.22, "asymmetry": 0.0, "Vzz_axis": "along c", "isotope": "59Co", "quadrupole_coupling_size_MHz": 2.24, "highest_NQR_line_MHz": 0.479}}}, "ground_state": {"method": "r²SCAN", "program": "dft", "energy_above_hull_meV_per_atom": 2, "magnetic_order": "ferromagnetic"}, "notes_on_the_results": {"notes": ["By Löwdin's projections, Co1's d orbitals hold 7.80 electrons, and dxy + dx²−y² − (dxz + dyz)/2 − dz² is −0.01, with z along the axis of Vzz; Co2's d orbitals hold 7.83 electrons, and dxy + dx²−y² − (dxz + dyz)/2 − dz² is −0.01, with z along the axis of Vzz. These counts move charge from anions to cations, so they compare only between sites with like neighbours, and to about 0.03 electron. A positive imbalance makes Vzz more positive, but uneven p orbitals, which aren't counted, often outweigh it.", "At Mn and Fe, a coarser mesh of k-points may change the gradient by up to a quarter, or by 0.04 × 10²¹ V/m² where it is small."]}, "run_times": {"this_property": ["r²SCAN single point with electric field gradients, 2 runs (6 atoms, spin-polarised): 26 s (2,560 k-points) and 48 s (5,600 k-points) on 16 vCPUs (AMD EPYC).", "r²SCAN single point (6 atoms, 1,152 k-points, spin-polarised): 87 s on 4 vCPUs (Intel Xeon).", "Together these used 26 vCPU-minutes."]}}